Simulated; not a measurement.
{"formula": "Rb2AmTe3O12", "space_group": "R-3m", "property": "relaxed structure and formation energy", "method": {"name": "r²SCAN", "program": "dft", "known_error": "On compounds of Pa to Cm in our tests, with or without rVV10, it missed over 50 measured formation enthalpies by 0.07 to 0.08 eV per atom and 147 volumes by 2.2% on average."}, "notes": ["DFT took every step of the relaxation. No distortion of lower symmetry was looked for, except any that an order of spins or orbitals brings, so the crystal may be unstable against one.", "The values with spin–orbit coupling rest on a further run, with no atom moved and the spins started along c. All the others leave it out. With Pa to Cm we haven't tested the coupling's effect on the formation energy against measurement, and it can differ much between functionals and between programs.", "The hull is built from a list of measured and predicted phases of these elements, in the same method. Most of those were relaxed by a learned potential and then loosely by DFT, which in a few left the potential's cell as it was.", "In our tests the cohesive energies of Th to Cm missed by up to 1 eV per atom.", "The density takes Am's mass number as 243.", "A label such as O1 counts that element's sites, in the structure's order.", "Our list of phases has no other structure of this formula, so none was compared.", "Nearly all the compounds of Am from which the hull is built are copies of like elements' compounds, so a missing competing phase is likelier than usual.", "A partly filled 5f shell has several states in r²SCAN, and a calculation can end in one that is up to 0.1 eV per atom above the lowest, with another gap and another ranking of the magnetic orders. In our tests against measurement, r²SCAN bound trivalent americium too weakly, by about 0.8 eV for each Am atom, and tetravalent by 0.4. So it can make americium divalent where it really isn't.", "The moments on americium are the spins alone, without the orbital moment, which opposes the spin and is usually as large or larger. The real moments on americium, and their order, may be quite different, or they may vanish.", "Americium has no stable isotope, so this crystal is radioactive.", "Its gap is called direct or indirect in the zone of the magnetic cell, which is twice as large as the crystal's primitive cell and folds its bands. r²SCAN puts the filled 5f levels of americium too high and the empty ones too low, so the real gap may be much wider than r²SCAN's, as it was by 1.5 to 2 eV in our tests of three dioxides.", "With spin–orbit coupling a gap in r²SCAN is usually too narrow, so it needn't be nearer the real one than the gap without.", "r²SCAN can choose the wrong magnetic order, or give one to a crystal that really has none."], "caution": "Some of these results are doubtful; see the notes after them.", "structure": {"cell": {"a": 7.255, "c": 19.089}, "sites": [["Rb", "6c", 0, 0, 0.3846], ["Am", "3a", 0, 0, 0], ["Te", "9d", 0.5, 0, 0.5], ["O", "18h", 0.1318, 0.8682, 0.1848], ["O", "18h", 0.1378, 0.8622, 0.93]], "relaxed_in": "r²SCAN", "before_relaxation": {"source": "a guess, made by putting other elements into another crystal's structure, with its cell estimated from like compounds, by learned potentials and a fit to DFT's volumes", "space_group": "R-3m", "cell": {"a": 7.254, "c": 19.097}, "sites": [["Rb", "6c", 0, 0, 0.3891], ["Am", "3a", 0, 0, 0], ["Te", "9d", 0.5, 0, 0.5], ["O", "18h", 0.1319, 0.8681, 0.1826], ["O", "18h", 0.1406, 0.8594, 0.9299]]}}, "values": {"formation_energy_eV_per_atom": -1.624, "energy_above_hull_meV_per_atom": 0, "cohesive_energy_eV_per_atom": 4.11, "band_gap_eV": 1.23, "gap_is_direct": true, "least_direct_gap_eV": 1.23, "density_g_per_cm3": 5.66, "volume_Å3_per_atom": 16.11, "magnetic_order": "antiferromagnetic", "kind_of_order_is_decided_in_this_method": true, "net_moment_μB_per_formula_unit": 0.0, "formation_energy_with_spin_orbit_eV_per_atom": -1.631, "band_gap_with_spin_orbit_eV": 0.67, "dimensions_of_bonding": 3, "is_polar": false, "nearest_neighbours_Å": {"Te–O": 1.88, "Am–O": 2.19, "Rb–O": 3.14}, "neighbours": {"Rb": "15 O at 3.14 to 3.66 Å [3 more O at 4.16 Å]", "Am": "6 O at 2.19 Å [AmO₆ octahedron, angles 87 to 93°]", "Te": "6 O (2 at 1.88 and 4 at 1.94 Å) [TeO₆ octahedron, angles 85 to 95°]", "O1": "2 Te at 1.94 Å (138° apart) and 2 Rb at 3.14 and 3.59 Å", "O2": "1 Te at 1.88 Å, 1 Am at 2.19 Å and 3 Rb (1 at 3.38 and 2 at 3.66 Å)"}, "lowest_mixture_of_other_formulas": [{"formula": "RbTe2O6", "space_group": "C2/m", "share_of_atoms": 0.5, "formation_energy_eV_per_atom": -1.272, "structure_is_by_analogy": true}, {"formula": "Rb2Te2O7", "space_group": "Pbam", "share_of_atoms": 0.306, "formation_energy_eV_per_atom": -1.35, "structure_is_by_analogy": true}, {"formula": "AmO2", "space_group": "Fm-3m", "share_of_atoms": 0.167, "formation_energy_eV_per_atom": -3.092}, {"formula": "O2", "space_group": "C2/m", "share_of_atoms": 0.028, "formation_energy_eV_per_atom": -0.028, "structure_is_from": "the Materials Project"}], "energy_above_that_mixture_meV_per_atom": -59}, "notes_on_the_results": {"notes": ["Through its 6 O, Am shares corners with 6 Te. Through its 6 O, Te shares corners with 2 Am and 4 Te (Te–O–Te 138°). That count leaves out Rb.", "The formation energy is relative to bcc Rb, distorted double hcp Am (antiferromagnetic in r²SCAN, unlike the real metal), trigonal Te and O₂ molecules.", "The relaxed crystal is itself among the listed phases, one built by analogy with a form of Rb₂CeTe₃O₁₂.", "Its band edges weren't searched for again with spin–orbit coupling, so its gap with that may be too wide."]}, "run_times": {"relaxation_and_ground_state": ["r²SCAN single point, 5 runs (spin-polarised): from 12 s (18 atoms, 36 k-points, light settings) to 26 s (18 atoms, 25 k-points, light settings) on 4 vCPUs, summing to 91 s.", "r²SCAN single point, 5 runs (spin-polarised): from 10 s (18 atoms, 5×5×5 k-mesh) to 33 s (36 atoms, 100 k-points) on 16 vCPUs, summing to 1.7 min.", "r²SCAN relaxation (18 atoms, 50 k-points, spin-polarised, 5 steps): 53 s on 16 vCPUs (Intel Xeon).", "r²SCAN single point with band energies, 4 runs (36 atoms, spin-polarised): from 26 s (12 k-points, bands at 13 k-points) to 77 s (100 k-points, bands at 26 k-points) on 16 vCPUs (AMD EPYC), summing to 3.3 min.", "r²SCAN+SOC single point with band energies (36 atoms, 12 k-points, bands at 13 k-points): 3.7 min on 16 vCPUs (AMD EPYC).", "Together these used 2.7 vCPU-hours."]}}